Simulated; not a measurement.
{"material": "amorphous Dy₀.₆Ga₀.₄O₁.₅ on Si", "family": "amorphous insulators on silicon, germanium and other cubic channels", "design": {"channel": "Si", "host": "Dy", "guest": "Ga", "share": 0.4, "nitrogen": 0}, "what": "one periodic stack of amorphous Dy₀.₆Ga₀.₄O₁.₅ and Si(001), with two interfaces", "formula": "Dy29Ga19O88Si88", "method": "A stack is periodic, with two abrupt interfaces on Si(001), and has no native oxide, interlayer, hydrogen or fixed charge. The insulator has just enough extra anions to take the electrons of the faces' cut bonds. The insulator was melted and quenched between the faces by the learned potential PET-MAD, with every mass set to 25 u, under restraints that keep the channel whole, its back bonds free of anions, the anions apart and the film unpolarised. Then r²SCAN relaxed it for up to about eight steps at one k-point, with the channel's inner planes held, and lined up the two sides by the potentials at their atoms. The insulator's edges are medians over 6 cells of the glass alone, which PET-MAD quenched and r²SCAN relaxed. They are from PBE0 with 1/ε∞ of exact exchange, in one snapshot of PET-MAD's zero-point and 300 K vibrations. The channel's edges are HSE06's at r²SCAN's lattice, with the valence edge raised as spin–orbit coupling raises r²SCAN's. The code is our DFT code, but for the channel's lattice and spin–orbit shift and the glass's ε∞, which are VASP's.", "check_against_measurements": {"summary": "This method failed its check, against internal photoemission from one group on 12 channels and photoemission from seven groups on silicon. Between channels, a change in the insulator's conduction edge over the channel's valence edge was 0.68 eV off (root mean square), where 0.5 was allowed and predicting no change gives 0.70. A change of insulator was 0.69 eV off for electrons, against 0.64, and 0.87 for holes, against 0.92. Without silica, both were about twice as far off as predicting no change. Against internal photoemission, the conduction edges of insulators other than silica lay 0.5 eV too low on silicon, on average, and 0.5 eV too high on germanium. Barriers for holes were 0.7 eV too high on average, and Al₂O₃'s and HfO₂'s on silicon 0.9 to 2.3 eV too high. Nine of the alloy channels weren't compared, SiGe among them. The channel's gap, which the barrier for electrons subtracts, is unchecked, as are the density, the permittivity and the bonds.", "properties": {}}, "known_limit": "Where our DFT code holds a lanthanide's 4f shell in the core, it uses pslibrary's PAW files with an added f projector. That projector was set by agreement with VASP, so a repeat in VASP isn't wholly independent.", "caveats": ["The potential feels no long-range field, and it sets where the ions near the interface end up, and so the interface's dipole. Melting eight pairs again in r²SCAN moved their mean barriers by up to 0.7 eV, and the standard errors leave that out.", "A stack has a gap if r²SCAN gives it over 0.3 eV at its one k-point. The others are averaged in, and the mean is unsound if they are the majority.", "The learned potential treated Dy as Y. DFT has Dy with its 4f shell in the core, so the edges leave out any 4f levels.", "By our own rule, a cell is partly crystallised if its cations' strongest Bragg peak is over half a perfect crystal's. Glassy ones have 0.15 to 0.4 of it, and some lie between.", "The hybrid's gaps of these glasses can miss those of real films by about 2 eV either way. Silica's is 9.9 eV against a measured 8.9 (Afanas'ev and Stesmans, 2000)."], "against_photoemission": "This very pair wasn't compared. This design may miss by another amount.", "this_stack": {"electron_barrier_ev": 1.255, "hole_barrier_ev": 2.964, "r2scan_gap_at_one_k_point_ev": 1.238}, "mean_of_all_stacks": {"electron_barrier_ev": 1.11, "hole_barrier_ev": 3.107, "percent_with_a_gap": 90.0}, "partly_crystallised": false, "strongest_bragg_peak_of_the_cations": 0.242, "mean_atom_of_the_channel_faces": {"bonds_to_insulator_anions": 2.0, "bonds_to_insulator_cations": 0.0, "bonds_along_the_face": 0.0, "share_with_under_four_bonds": 0.0}, "largest_force_left_ev_angstrom": 0.374, "quench_ps": 13.8, "structure_from_learned_potential": {"lattice_angstrom": [[10.88, 0.0, 0.0], [0.0, 10.88, 0.0], [0.0, 0.0, 31.523]], "sites_fractional": [["Si", 0.9797, 0.9741, 0.4368], ["Si", 0.2586, 0.2732, 0.4321], ["Si", 0.9874, 0.4777, 0.4296], ["Si", 0.26, 0.7757, 0.4366], ["Si", 0.4946, 0.9667, 0.438], ["Si", 0.7689, 0.282, 0.432], ["Si", 0.4705, 0.4791, 0.4386], ["Si", 0.7742, 0.7667, 0.4269], ["Si", 0.1244, 0.3721, 0.3853], ["Si", 0.3794, 0.121, 0.3959], ["Si", 0.1237, 0.8789, 0.3902], ["Si", 0.369, 0.6257, 0.394], ["Si", 0.6205, 0.3839, 0.391], ["Si", 0.8726, 0.1236, 0.3935], ["Si", 0.6293, 0.8768, 0.3876], ["Si", 0.8813, 0.6225, 0.3869], ["Si", 0.997, 0.2432, 0.3459], ["Si", 0.2528, 0.004, 0.3477], ["Si", 0.0045, 0.7511, 0.3452], ["Si", 0.2507, 0.504, 0.3459], ["Si", 0.5, 0.2481, 0.3484], ["Si", 0.7509, 0.0051, 0.3458], ["Si", 0.4982, 0.7465, 0.3474], ["Si", 0.7473, 0.5018, 0.3454], ["Si", 0.125, 0.125, 0.302], ["Si", 0.375, 0.375, 0.302], ["Si", 0.125, 0.625, 0.302], ["Si", 0.375, 0.875, 0.302], ["Si", 0.625, 0.125, 0.302], ["Si", 0.875, 0.375, 0.302], ["Si", 0.625, 0.625, 0.302], ["Si", 0.875, 0.875, 0.302], ["Si", 0.0, 0.0, 0.2588], ["Si", 0.25, 0.25, 0.2588], ["Si", 0.0, 0.5, 0.2588], ["Si", 0.25, 0.75, 0.2588], ["Si", 0.5, 0.0, 0.2588], ["Si", 0.75, 0.25, 0.2588], ["Si", 0.5, 0.5, 0.2588], ["Si", 0.75, 0.75, 0.2588], ["Si", 0.125, 0.375, 0.2157], ["Si", 0.375, 0.125, 0.2157], ["Si", 0.125, 0.875, 0.2157], ["Si", 0.375, 0.625, 0.2157], ["Si", 0.625, 0.375, 0.2157], ["Si", 0.875, 0.125, 0.2157], ["Si", 0.625, 0.875, 0.2157], ["Si", 0.875, 0.625, 0.2157], ["Si", 0.0, 0.25, 0.1726], ["Si", 0.25, 0.0, 0.1726], ["Si", 0.0, 0.75, 0.1726], ["Si", 0.25, 0.5, 0.1726], ["Si", 0.5, 0.25, 0.1726], ["Si", 0.75, 0.0, 0.1726], ["Si", 0.5, 0.75, 0.1726], ["Si", 0.75, 0.5, 0.1726], ["Si", 0.125, 0.125, 0.1294], ["Si", 0.375, 0.375, 0.1294], ["Si", 0.125, 0.625, 0.1294], ["Si", 0.375, 0.875, 0.1294], ["Si", 0.625, 0.125, 0.1294], ["Si", 0.875, 0.375, 0.1294], ["Si", 0.625, 0.625, 0.1294], ["Si", 0.875, 0.875, 0.1294], ["Si", 0.9997, 1.0, 0.0846], ["Si", 0.2497, 0.2494, 0.0851], ["Si", 0.0071, 0.4952, 0.0861], ["Si", 0.2542, 0.7481, 0.085], ["Si", 0.5015, 0.9972, 0.0883], ["Si", 0.745, 0.2547, 0.0865], ["Si", 0.5011, 0.5004, 0.0835], ["Si", 0.7516, 0.7503, 0.0855], ["Si", 0.1326, 0.3748, 0.0388], ["Si", 0.3713, 0.1123, 0.0457], ["Si", 0.1329, 0.8767, 0.0418], ["Si", 0.38, 0.6259, 0.0383], ["Si", 0.6263, 0.3768, 0.039], ["Si", 0.8647, 0.1268, 0.044], ["Si", 0.629, 0.8834, 0.0436], ["Si", 0.8834, 0.6237, 0.0451], ["Si", 0.9781, 0.261, 0.0025], ["Si", 0.2763, 0.9764, 0.9951], ["Si", 0.0265, 0.7302, 0.0023], ["Si", 0.2364, 0.5255, 0.9918], ["Si", 0.5036, 0.2237, 0.0045], ["Si", 0.7228, 0.0284, 0.9969], ["Si", 0.4927, 0.7781, 0.0001], ["Si", 0.7855, 0.4849, 0.9996], ["O", 0.9725, 0.6444, 0.6522], ["O", 0.8799, 0.3794, 0.4462], ["O", 0.1071, 0.2744, 0.7987], ["O", 0.3807, 0.8704, 0.984], ["O", 0.681, 0.8729, 0.7832], ["O", 0.6928, 0.6993, 0.4623], ["Dy", 0.425, 0.3356, 0.8226], ["O", 0.8042, 0.4729, 0.6243], ["O", 0.9793, 0.3847, 0.7006], ["O", 0.3369, 0.2056, 0.8765], ["O", 0.6591, 0.8123, 0.8733], ["Ga", 0.8373, 0.2941, 0.707], ["O", 0.7061, 0.5013, 0.5357], ["O", 0.4209, 0.183, 0.7763], ["O", 0.2817, 0.1269, 0.6199], ["O", 0.9993, 0.1156, 0.7259], ["O", 0.2449, 0.5712, 0.553], ["O", 0.431, 0.925, 0.8145], ["O", 0.3805, 0.8665, 0.4479], ["Ga", 0.1469, 0.1125, 0.5111], ["O", 0.2749, 0.4373, 0.7424], ["Dy", 0.5763, 0.2392, 0.7364], ["O", 0.7711, 0.5526, 0.9539], ["O", 0.2025, 0.0324, 0.7967], ["O", 0.9792, 0.5363, 0.5472], ["O", 0.4934, 0.5263, 0.6188], ["O", 0.4174, 0.2626, 0.9644], ["O", 0.5446, 0.6213, 0.711], ["O", 0.9684, 0.7955, 0.961], ["Ga", 0.1855, 0.2744, 0.607], ["Dy", 0.8626, 0.4115, 0.9075], ["O", 0.8055, 0.0796, 0.8231], ["Dy", 0.2969, 0.9406, 0.6578], ["O", 0.4185, 0.6705, 0.7824], ["Ga", 0.3757, 0.7655, 0.8266], ["Dy", 0.985, 0.9862, 0.929], ["O", 0.776, 0.221, 0.7574], ["Dy", 0.3788, 0.8655, 0.5262], ["O", 0.2957, 0.331, 0.5643], ["O", 0.2701, 0.4689, 0.8463], ["Dy", 0.914, 0.1738, 0.5982], ["Dy", 0.5165, 0.8129, 0.739], ["O", 0.6967, 0.8202, 0.6148], ["O", 0.5124, 0.9713, 0.5732], ["Dy", 0.1471, 0.2858, 0.7274], ["O", 0.0229, 0.0218, 0.6254], ["Dy", 0.8979, 0.8369, 0.6124], ["O", 0.083, 0.2063, 0.5549], ["Dy", 0.6513, 0.008, 0.6484], ["O", 0.2929, 0.0441, 0.5255], ["Ga", 0.8461, 0.4656, 0.5684], ["O", 0.2857, 0.1254, 0.7051], ["Dy", 0.4329, 0.4843, 0.5522], ["O", 0.8168, 0.3003, 0.5556], ["O", 0.2798, 0.4819, 0.944], ["O", 0.3625, 0.3739, 0.4471], ["Dy", 0.3703, 0.5081, 0.685], ["O", 0.571, 0.7486, 0.9562], ["O", 0.0269, 0.1834, 0.9621], ["O", 0.4781, 0.9785, 0.8966], ["O", 0.121, 0.6728, 0.7377], ["O", 0.2244, 0.0296, 0.9503], ["O", 0.8885, 0.376, 0.985], ["Dy", 0.7986, 0.0084, 0.7476], ["O", 0.5894, 0.2002, 0.8399], ["Dy", 0.0159, 0.0982, 0.8172], ["O", 0.7944, 0.0191, 0.5844], ["Ga", 0.8675, 0.5177, 0.8163], ["Dy", 0.8281, 0.7836, 0.8235], ["O", 0.8837, 0.8567, 0.4501], ["O", 0.4793, 0.3397, 0.6869], ["O", 0.0365, 0.5231, 0.8124], ["Ga", 0.3657, 0.5273, 0.8941], ["Ga", 0.646, 0.5226, 0.7458], ["O", 0.2468, 0.3407, 0.6596], ["Dy", 0.2209, 0.5814, 0.7865], ["O", 0.5215, 0.1705, 0.6339], ["O", 0.5072, 0.5168, 0.4863], ["O", 0.0647, 0.3562, 0.8952], ["O", 0.8178, 0.7584, 0.5378], ["Dy", 0.1364, 0.8609, 0.7632], ["O", 0.8418, 0.6065, 0.8678], ["Dy", 0.2074, 0.2443, 0.9292], ["Ga", 0.7451, 0.2392, 0.8198], ["Ga", 0.6813, 0.3292, 0.5223], ["O", 0.7856, 0.9682, 0.9556], ["O", 0.4873, 0.8733, 0.6665], ["O", 0.0348, 0.3623, 0.6119], ["Ga", 0.3344, 0.052, 0.7589], ["O", 0.2382, 0.6463, 0.6512], ["O", 0.572, 0.4033, 0.7801], ["Dy", 0.611, 0.9885, 0.8386], ["O", 0.9033, 0.8691, 0.8814], ["Dy", 0.7935, 0.7459, 0.9237], ["O", 0.7851, 0.21, 0.6577], ["O", 0.7378, 0.2727, 0.9125], ["Dy", 0.6794, 0.9181, 0.542], ["O", 0.7708, 0.5999, 0.7783], ["O", 0.9524, 0.9061, 0.7846], ["O", 0.1138, 0.8742, 0.687], ["Dy", 0.4243, 0.1507, 0.5681], ["O", 0.6972, 0.2388, 0.4749], ["O", 0.6111, 0.1282, 0.9831], ["Ga", 0.9596, 0.4743, 0.6499], ["O", 0.1784, 0.2495, 0.4757], ["O", 0.7064, 0.4073, 0.7048], ["O", 0.8484, 0.3598, 0.8358], ["Dy", 0.6305, 0.3635, 0.637], ["Dy", 0.551, 0.238, 0.9101], ["O", 0.0672, 0.7716, 0.5758], ["O", 0.0603, 0.5336, 0.4702], ["O", 0.208, 0.7709, 0.8204], ["Dy", 0.1257, 0.4112, 0.5281], ["Ga", 0.1069, 0.391, 0.8411], ["O", 0.3312, 0.8998, 0.7324], ["Ga", 0.6823, 0.6576, 0.5173], ["O", 0.5492, 0.9749, 0.486], ["O", 0.4013, 0.7001, 0.8828], ["O", 0.1246, 0.625, 0.9858], ["Ga", 0.9975, 0.0064, 0.6815], ["O", 0.0362, 0.0143, 0.4825], ["O", 0.4911, 0.4207, 0.8849], ["O", 0.2059, 0.7625, 0.4846], ["O", 0.5445, 0.728, 0.5431], ["O", 0.3288, 0.8107, 0.5945], ["Dy", 0.5228, 0.7364, 0.6166], ["Dy", 0.0122, 0.7093, 0.5131], ["Ga", 0.5148, 0.8155, 0.9061], ["Ga", 0.373, 0.218, 0.6637], ["O", 0.6146, 0.042, 0.7185], ["O", 0.8406, 0.9345, 0.6811], ["Ga", 0.1025, 0.6992, 0.6823], ["Dy", 0.2914, 0.0185, 0.8644], ["O", 0.0974, 0.0765, 0.879], ["Ga", 0.2074, 0.6894, 0.593], ["O", 0.5501, 0.3105, 0.5574]]}, "structure_after_r2scan": {"lattice_angstrom": [[10.88, 0.0, 0.0], [0.0, 10.88, 0.0], [0.0, 0.0, 31.523]], "sites_fractional": [["Si", 0.9825, 0.9748, 0.4344], ["Si", 0.2563, 0.2697, 0.4321], ["Si", 0.9838, 0.4721, 0.431], ["Si", 0.261, 0.7724, 0.4353], ["Si", 0.4933, 0.965, 0.4385], ["Si", 0.7651, 0.2763, 0.4295], ["Si", 0.4647, 0.4738, 0.4323], ["Si", 0.7727, 0.7716, 0.428], ["Si", 0.1222, 0.371, 0.3859], ["Si", 0.3781, 0.1181, 0.3965], ["Si", 0.1246, 0.8767, 0.3894], ["Si", 0.3652, 0.6248, 0.3916], ["Si", 0.62, 0.3801, 0.3885], ["Si", 0.8731, 0.1222, 0.3921], ["Si", 0.6275, 0.8771, 0.3876], ["Si", 0.8784, 0.6212, 0.3896], ["Si", 0.9967, 0.2435, 0.3453], ["Si", 0.253, 0.0028, 0.3473], ["Si", 0.0016, 0.7487, 0.3458], ["Si", 0.2477, 0.5008, 0.345], ["Si", 0.497, 0.2451, 0.3475], ["Si", 0.7505, 0.0033, 0.3452], ["Si", 0.498, 0.7466, 0.3466], ["Si", 0.7483, 0.5024, 0.3453], ["Si", 0.125, 0.125, 0.302], ["Si", 0.375, 0.375, 0.302], ["Si", 0.125, 0.625, 0.302], ["Si", 0.375, 0.875, 0.302], ["Si", 0.625, 0.125, 0.302], ["Si", 0.875, 0.375, 0.302], ["Si", 0.625, 0.625, 0.302], ["Si", 0.875, 0.875, 0.302], ["Si", 0.0, 0.0, 0.2588], ["Si", 0.25, 0.25, 0.2588], ["Si", 0.0, 0.5, 0.2588], ["Si", 0.25, 0.75, 0.2588], ["Si", 0.5, 0.0, 0.2588], ["Si", 0.75, 0.25, 0.2588], ["Si", 0.5, 0.5, 0.2588], ["Si", 0.75, 0.75, 0.2588], ["Si", 0.125, 0.375, 0.2157], ["Si", 0.375, 0.125, 0.2157], ["Si", 0.125, 0.875, 0.2157], ["Si", 0.375, 0.625, 0.2157], ["Si", 0.625, 0.375, 0.2157], ["Si", 0.875, 0.125, 0.2157], ["Si", 0.625, 0.875, 0.2157], ["Si", 0.875, 0.625, 0.2157], ["Si", 0.0, 0.25, 0.1726], ["Si", 0.25, 0.0, 0.1726], ["Si", 0.0, 0.75, 0.1726], ["Si", 0.25, 0.5, 0.1726], ["Si", 0.5, 0.25, 0.1726], ["Si", 0.75, 0.0, 0.1726], ["Si", 0.5, 0.75, 0.1726], ["Si", 0.75, 0.5, 0.1726], ["Si", 0.125, 0.125, 0.1294], ["Si", 0.375, 0.375, 0.1294], ["Si", 0.125, 0.625, 0.1294], ["Si", 0.375, 0.875, 0.1294], ["Si", 0.625, 0.125, 0.1294], ["Si", 0.875, 0.375, 0.1294], ["Si", 0.625, 0.625, 0.1294], ["Si", 0.875, 0.875, 0.1294], ["Si", 0.9986, 0.0003, 0.0842], ["Si", 0.2493, 0.2497, 0.0853], ["Si", 0.0066, 0.4956, 0.0859], ["Si", 0.2536, 0.7484, 0.0844], ["Si", 0.5007, 0.9967, 0.0881], ["Si", 0.7445, 0.2545, 0.0861], ["Si", 0.5012, 0.5, 0.0831], ["Si", 0.7512, 0.7503, 0.0855], ["Si", 0.132, 0.3737, 0.0384], ["Si", 0.3672, 0.1104, 0.0459], ["Si", 0.1295, 0.8759, 0.0409], ["Si", 0.3783, 0.6246, 0.0373], ["Si", 0.6253, 0.3756, 0.0378], ["Si", 0.8633, 0.1264, 0.0432], ["Si", 0.6266, 0.8806, 0.0432], ["Si", 0.8821, 0.6242, 0.0447], ["Si", 0.9773, 0.2613, 0.0018], ["Si", 0.2724, 0.9763, 0.9945], ["Si", 0.0243, 0.7285, 0.001], ["Si", 0.2324, 0.5238, 0.9913], ["Si", 0.499, 0.2214, 0.0048], ["Si", 0.7181, 0.0272, 0.9972], ["Si", 0.4883, 0.7785, 0.999], ["Si", 0.7864, 0.4852, 0.9988], ["O", 0.9695, 0.6277, 0.6478], ["O", 0.8731, 0.3743, 0.445], ["O", 0.0962, 0.2594, 0.7966], ["O", 0.3779, 0.8721, 0.9828], ["O", 0.668, 0.8625, 0.7813], ["O", 0.6977, 0.7297, 0.4704], ["Dy", 0.4228, 0.3148, 0.8237], ["O", 0.7988, 0.4525, 0.6193], ["O", 0.977, 0.3631, 0.6937], ["O", 0.3219, 0.1993, 0.874], ["O", 0.6493, 0.8118, 0.8714], ["Ga", 0.8302, 0.2826, 0.7009], ["O", 0.6975, 0.4896, 0.5289], ["O", 0.4459, 0.1419, 0.7816], ["O", 0.2842, 0.1011, 0.62], ["O", 0.0069, 0.09, 0.7243], ["O", 0.2419, 0.5496, 0.5537], ["O", 0.4142, 0.9092, 0.8121], ["O", 0.3825, 0.8606, 0.4468], ["Ga", 0.1528, 0.1044, 0.5095], ["O", 0.2705, 0.4166, 0.7418], ["Dy", 0.5689, 0.2103, 0.7308], ["O", 0.7722, 0.5559, 0.9534], ["O", 0.1944, 0.0211, 0.7953], ["O", 0.9769, 0.5384, 0.5512], ["O", 0.4872, 0.5072, 0.616], ["O", 0.4129, 0.2603, 0.9644], ["O", 0.5348, 0.5929, 0.7129], ["O", 0.9636, 0.7933, 0.9596], ["Ga", 0.1826, 0.2453, 0.6053], ["Dy", 0.8641, 0.4153, 0.9067], ["O", 0.7851, 0.0796, 0.8163], ["Dy", 0.3011, 0.9174, 0.6573], ["O", 0.4066, 0.6532, 0.7815], ["Ga", 0.3596, 0.7517, 0.8246], ["Dy", 0.9777, 0.9844, 0.9293], ["O", 0.7725, 0.2035, 0.7493], ["Dy", 0.3747, 0.8526, 0.5259], ["O", 0.2988, 0.3075, 0.5651], ["O", 0.2647, 0.4542, 0.844], ["Dy", 0.9035, 0.1625, 0.5935], ["Dy", 0.5108, 0.789, 0.7381], ["O", 0.6983, 0.8004, 0.6106], ["O", 0.5142, 0.9478, 0.5746], ["Dy", 0.1404, 0.2636, 0.7255], ["O", 0.0154, 0.0167, 0.6216], ["Dy", 0.9028, 0.8247, 0.6067], ["O", 0.085, 0.1864, 0.5549], ["Dy", 0.6513, 0.9868, 0.6431], ["O", 0.2968, 0.0338, 0.5248], ["Ga", 0.8353, 0.4675, 0.5631], ["O", 0.2972, 0.1161, 0.7088], ["Dy", 0.4232, 0.4588, 0.5525], ["O", 0.8367, 0.3006, 0.546], ["O", 0.2735, 0.475, 0.9434], ["O", 0.3629, 0.3697, 0.446], ["Dy", 0.3636, 0.4911, 0.6854], ["O", 0.5641, 0.7481, 0.9543], ["O", 0.0254, 0.1835, 0.9611], ["O", 0.4624, 0.968, 0.8931], ["O", 0.1119, 0.6604, 0.7354], ["O", 0.2204, 0.0299, 0.9495], ["O", 0.8939, 0.3811, 0.9847], ["Dy", 0.7918, 0.9925, 0.7445], ["O", 0.5871, 0.1968, 0.8461], ["Dy", 0.9997, 0.0852, 0.8153], ["O", 0.7795, 0.0132, 0.5811], ["Ga", 0.8594, 0.5086, 0.8159], ["Dy", 0.813, 0.7789, 0.8248], ["O", 0.8832, 0.8628, 0.4473], ["O", 0.473, 0.3255, 0.6851], ["O", 0.0283, 0.5065, 0.8113], ["Ga", 0.3559, 0.518, 0.892], ["Ga", 0.6451, 0.4974, 0.7447], ["O", 0.2382, 0.3159, 0.6583], ["Dy", 0.2089, 0.5656, 0.7843], ["O", 0.5197, 0.1547, 0.6338], ["O", 0.4997, 0.5188, 0.4809], ["O", 0.0613, 0.3478, 0.8942], ["O", 0.8502, 0.7744, 0.5415], ["Dy", 0.1245, 0.8515, 0.76], ["O", 0.8341, 0.6037, 0.8659], ["Dy", 0.2079, 0.2449, 0.9304], ["Ga", 0.7241, 0.2445, 0.8122], ["Ga", 0.6866, 0.3111, 0.5204], ["O", 0.7783, 0.9655, 0.9554], ["O", 0.4882, 0.8438, 0.6662], ["O", 0.0404, 0.3526, 0.6056], ["Ga", 0.3366, 0.028, 0.7613], ["O", 0.2356, 0.6289, 0.6512], ["O", 0.5931, 0.3628, 0.7814], ["Dy", 0.591, 0.989, 0.8343], ["O", 0.8898, 0.8693, 0.8812], ["Dy", 0.7822, 0.7509, 0.9249], ["O", 0.7803, 0.1983, 0.6518], ["O", 0.7374, 0.2854, 0.9215], ["Dy", 0.6836, 0.8867, 0.5386], ["O", 0.7618, 0.5835, 0.7764], ["O", 0.9421, 0.895, 0.7847], ["O", 0.1102, 0.8582, 0.6822], ["Dy", 0.432, 0.1291, 0.5679], ["O", 0.6871, 0.231, 0.4709], ["O", 0.605, 0.1248, 0.983], ["Ga", 0.9581, 0.4583, 0.6434], ["O", 0.1813, 0.2467, 0.4767], ["O", 0.6993, 0.3934, 0.7006], ["O", 0.8329, 0.3515, 0.8359], ["Dy", 0.6226, 0.3476, 0.6344], ["Dy", 0.5576, 0.2418, 0.9128], ["O", 0.0823, 0.7645, 0.5757], ["O", 0.052, 0.5192, 0.4737], ["O", 0.1931, 0.7551, 0.8163], ["Dy", 0.1102, 0.3972, 0.5329], ["Ga", 0.1014, 0.3746, 0.8396], ["O", 0.3257, 0.8813, 0.7303], ["Ga", 0.6217, 0.618, 0.5025], ["O", 0.5448, 0.9701, 0.4871], ["O", 0.3906, 0.6901, 0.8808], ["O", 0.1236, 0.6257, 0.9833], ["Ga", 0.9937, 0.9916, 0.6773], ["O", 0.0409, 0.0126, 0.4799], ["O", 0.4833, 0.4131, 0.8832], ["O", 0.2116, 0.7539, 0.4838], ["O", 0.533, 0.7098, 0.5403], ["O", 0.3329, 0.7917, 0.5943], ["Dy", 0.5236, 0.7172, 0.6137], ["Dy", 0.0178, 0.703, 0.5142], ["Ga", 0.5042, 0.8082, 0.9033], ["Ga", 0.3684, 0.2003, 0.6627], ["O", 0.6121, 0.0219, 0.7135], ["O", 0.8371, 0.9219, 0.6778], ["Ga", 0.095, 0.6836, 0.6798], ["Dy", 0.2766, 0.012, 0.8638], ["O", 0.0829, 0.0622, 0.8765], ["Ga", 0.211, 0.6712, 0.5932], ["O", 0.5586, 0.293, 0.5576]]}, "definitions": "The barrier for holes is the channel's valence edge less the insulator's, and that for electrons is the insulator's conduction edge less the channel's. By our own rule, the glass's valence edge passes over one filled level for every 20 anions, which in oxides usually puts it 0.2 to 0.7 eV under the highest, and with nitrogen can put it further. Its conduction edge passes over up to as many empty levels that are spread over fewer than ten atoms.", "run_times": ["r²SCAN and HSE06 on the channel's crystal in our DFT code (8 atoms): 26 s on 16 vCPUs (Intel Xeon).", "melt, quench and vibrations of the glass with PET-MAD, 6 runs (105 atoms): 1,174 to 2,427 s each on 4 vCPUs (AMD EPYC, Intel Xeon).", "r²SCAN relaxation of the glass in our DFT code, 6 runs (105 atoms): 135 to 325 s each on 16 vCPUs (AMD EPYC, Intel Xeon).", "levels of the glass in our DFT code, once with HSE06 and twice with dielectric-dependent PBE0, 6 runs (105 atoms): 336 to 485 s each on 16 vCPUs (AMD EPYC, Intel Xeon).", "melt and quench of the insulator on the channel with PET-MAD, 10 runs (224 atoms): 1,111 to 2,996 s each on 16 vCPUs (AMD EPYC).", "r²SCAN relaxation of the stack in our DFT code, 10 runs (224 atoms): 106 to 343 s each on 16 vCPUs (AMD EPYC, Intel Xeon)."]}